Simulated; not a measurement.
{"formula": "Ca2AlTaO6", "space_group": "P2_1/c", "property": "the electronic and static permittivities, Born charges and optical vibrations at Γ", "method": {"name": "the dielectric response, starting from the crystal as relaxed in RPBE", "program": "our DFT code", "run_in": "RPBE", "as_run": ["Our DFT code calculated the response to a field and the vibrations at Γ by perturbation theory in RPBE, for the relaxed crystal."], "by_quantity": ["birefringence: RPBE, of the electrons alone, at long wavelengths; in size", "refractive index: RPBE, of the electrons alone, at long wavelengths"], "in_general": "Perturbation theory gives the electronic permittivity and, except in most magnets, the Born charges. Where it can't take the ground state's functional, another stands in. Harmonic vibrations give the ions' part. Against measurements, r²SCAN's electronic permittivity was typically 5% off (HSE06's 2%), at worst 31% high or 66% low, and the top frequency 3%. Across 120 crystals, r²SCAN's static permittivity was typically 4% off below 20, and 21% above. Our DFT code gives the electrons' response and force constants. A repeat uses VASP. Our own scripts take slopes where runs give only forces or Berry phases, impose symmetry and sum rules, find the modes, and apply Gonze and Lee's formulas."}, "notes": ["Our DFT code calculated the response to a field and the vibrations at Γ by perturbation theory in RPBE, for the relaxed crystal."], "structure": {"cell": {"a": 5.452, "b": 5.521, "c": 9.462, "beta": 125.07}, "sites": [["Ca", "4e", 0.2415, 0.0351, 0.749], ["Al", "2a", 0, 0, 0], ["Ta", "2d", 0.5, 0, 0.5], ["O", "4e", 0.1725, 0.2174, 0.4628], ["O", "4e", 0.2448, 0.7108, 0.462], ["O", "4e", 0.3181, 0.0167, 0.2461]], "relaxed_in": "RPBE", "starting_structure": "a calculated one from the Open Quantum Materials Database"}, "values": {"electronic_permittivity": 4.27, "static_permittivity": 27.1, "refractive_index": 2.067, "birefringence": 0.016, "lowest_optical_vibration_at_Γ_in_cm⁻¹": 98, "highest_vibration_at_Γ_without_the_longitudinal_shift_in_cm⁻¹": 792, "highest_vibration_at_Γ_with_the_longitudinal_shift_in_cm⁻¹": 792}, "notes_on_the_results": {"notes": ["Electronic permittivity ε∞, with the ions held: 4.27 along b, and from 4.24 to 4.31 in the plane of a and c, with a mean of 4.27. Well below the gap and above the vibrations, the mean gives a refractive index of 2.067, and the birefringence is 0.016.", "Born charges in e, as means over directions: Ca +2.50, Al +3.89, Ta +6.01, O1 −2.48 (principal values −3.75, −1.85 and −1.83), O2 −2.49 (principal values −3.83, −1.85 and −1.80), O3 −2.49 (principal values −3.78, −1.93 and −1.75).", "Static permittivity, with the ions free and the cell held: 27.6 along b, and from 25.4 to 28.3 in the plane of a and c, with a mean of 27.1. Of the 22.8 that the ions add to the mean, 3.46 comes from the vibration at 250 cm⁻¹ (kinetic energy 61% O and 29% Ta), 2.98 from that at 251 cm⁻¹ (58% O and 30% Ta) and 2.98 from that at 259 cm⁻¹ (68% O and 25% Ta). The lowest vibration that adds 0.1 or more is at 100 cm⁻¹ (66% Ta and 27% Ca), and adds 0.15. The polar vibrations' mean frequency, weighted by what each adds and taken over inverse squares, is 213 cm⁻¹.", "Optical vibrations at Γ, without the longitudinal shift, run from 98 to 792 cm⁻¹, and number 57. The lowest one's kinetic energy is 68% Ta and 21% Ca, and the highest one's 100% O. With the field that a long polar wave brings, the polar vibrations reach 734 cm⁻¹ at most, so the highest frequency is still the 792 of one that isn't polar."]}, "run_times": {"this_calculation": ["Our DFT code, RPBE DFPT Γ-point phonons, permittivity and Born charges with their ground state (20 atoms, 36 k-points, further k-points of its own for the field's response): 21 s on 16 vCPUs (AMD EPYC)."]}}